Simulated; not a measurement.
{"material": "Zr₃In on Si(111)", "family": "metallic compounds on silicon and germanium", "design": {"semiconductor": "Si", "face": "(111)", "contact": "Zr3In"}, "name": "Zr₃In on Si(111)", "semiconductor": "Si", "semiconductor_face": "(111)", "contact": "Zr3In", "contact_structure": "relaxed from COD 1539279", "contact_space_group": "Pm-3m", "spin": "none, so any magnetic order is left out", "terminating_element": null, "segregated_element": null, "method": "Periodic cells of alternating semiconductor and contact, each with two interfaces and its own orientation of the contact, which takes the strain. The learned potential PET-MAD chose each cell's endings and arrangement. Our DFT code then relaxed all but the semiconductor's middle in r²SCAN (PAW, 480 eV). A barrier joins r²SCAN's Fermi level to the bulk's HSE06 band edges through the electrostatic potential in that middle, with spin–orbit coupling in the valence edge. It and the interface energy are means of the cell's two interfaces. The interface energy is against the bulk semiconductor and the strained contact, whose strain energy is the learned potential's, at the chemical potentials given, which are in the middle of any range that is left free, and against the pure element for any added atoms. That with no reservoir has each cell at the potentials that favour it least, of those that the two crystals allow. A relaxation has settled once its forces are under 0.12 eV/Å and the next step promises under 0.03 eV, or once they are under 0.35 eV/Å and two steps have gained under 0.03 eV.", "check_against_measurements": {"summary": "This method failed its comparison with measurements on such contacts. Against published barriers of 12 compound contacts on Si and Ge, half of them sputtered nitrides and most with one reading, it was 0.30 eV off (root mean square). The difference between two contacts was 0.36 eV off, which is worse than the 0.26 eV of predicting none, and had the right sign in only 7 of 18 pairs that differ by 0.2 eV or more. Three of the nitrides, including the worst miss, had an amorphous layer at the interface, which the calculation lacks, but it fails without them too. SiGe and interface energies are unchecked. So these values are this method's, and aren't known to be a real contact's.", "properties": {}}, "notes": ["every interface is clean and at 0 K; the search lets the outer 3 to 4 Å of each crystal mix, which for a reactive metal can take up most or all of the contact, as that may be only 11 Å thick", "the search is short and can miss the lowest arrangement, and the barriers have no image lowering or band bending", "the k-mesh is shifted to leave out the zone's centre, so states at a band's very edge aren't sampled; a negative barrier means that the Fermi level lies in the band, and its size is rough", "VASP supplied the band edges' small steps from the k-mesh to the true extrema, and the spin–orbit shift"], "caution": "Some of these results are doubtful; see the notes after them.", "electron_barrier_eV": 0.19, "hole_barrier_eV": 0.93, "hse06_band_gap_eV": 1.12, "interface_energy_J_per_m2": -0.49, "interface_energy_with_no_reservoir_J_per_m2": -0.29, "values_are": "means over the cells", "cells_without_a_result": 0, "barrier_standard_error_eV": 0.1, "barrier_standard_error_is": "from the 0.14 eV by which such a contact's cells usually scatter", "chemical_potentials_against_the_elements_eV": {"Si": 0.0, "Zr": -0.2, "In": -0.61}, "cells": [{"contact_face": "(111)", "contact_strains_percent": [5.5, 5.5], "area_angstrom2": 38.4, "formula": "In5Si45Zr21", "electron_barrier_eV": 0.12, "hole_barrier_eV": 0.99, "interface_energy_J_per_m2": -0.79, "rough_electron_barriers_at_the_semiconductors_upper_and_lower_faces_from_the_field_in_its_middle_eV": [0.02, 0.23], "depth_of_the_deepest_atom_whose_bonding_differs_from_the_bulks_angstrom": 3.9, "k_mesh": [6, 6, 1], "largest_force_eV_per_angstrom": 0.049, "relaxation_settled": true, "thickest_mixed_layer_angstrom": 3.2, "contact_atoms": 26, "contact_atoms_over_3.6_angstrom_from_the_semiconductors": 12, "structure_from_the_learned_potential": {"lattice_angstrom": [[0.0, 6.662, 0.0], [-5.77, -3.331, 0.0], [-1.574, -0.615, 38.039]], "species": ["Zr", "In", "Zr", "Zr", "Si", "Si", "Zr", "Zr", "Zr", "Si", "Si", "Si", "Si", "Zr", "Si", "Si", "Si", "Si", "Si", "Si", "Si", "Si", "Si", "Si", "Si", "Si", "Si", "Si", "Si", "Si", "Si", "Si", "Si", "Si", "Si", "Si", "Si", "Si", "Si", "Si", "Si", "Si", "Si", "Si", "Si", "Si", "Si", "Si", "Si", "Si", "Zr", "Zr", "Si", "Si", "Si", "Zr", "Zr", "Zr", "In", "In", "Zr", "Zr", "Zr", "Zr", "Zr", "In", "Zr", "Zr", "Zr", "In", "Zr"], "cartesian_positions_angstrom": [[-3.213, 1.843, -15.453], [-0.629, 3.461, -15.336], [-0.356, 0.085, -15.227], [-3.388, -1.466, -14.896], [-4.586, 0.606, -13.518], [-2.235, 0.53, -13.313], [-0.179, 1.868, -12.472], [-0.896, 5.108, -12.423], [-3.487, 2.869, -12.441], [-3.41, -1.156, -11.938], [-4.661, 0.692, -10.918], [-5.337, 3.281, -10.583], [-1.515, 3.305, -10.564], [-2.084, 0.683, -10.271], [-3.935, 0.03, -8.335], [-1.911, 3.358, -8.257], [0.012, -0.004, -8.254], [-3.858, -2.179, -7.49], [-1.962, 1.129, -7.454], [-0.012, 4.46, -7.431], [-1.923, 1.11, -5.104], [-3.846, -2.221, -5.104], [0.0, 4.442, -5.104], [0.0, 2.221, -4.318], [-1.923, -1.11, -4.318], [-3.846, 2.221, -4.318], [0.0, 2.221, -1.963], [-1.923, -1.11, -1.963], [-3.846, 2.221, -1.963], [-3.846, 0.0, -1.178], [0.0, 6.662, -1.178], [-1.923, 3.331, -1.178], [-3.846, 0.0, 1.178], [0.0, 6.662, 1.178], [-1.923, 3.331, 1.178], [-1.923, 1.11, 1.963], [-3.846, -2.221, 1.963], [0.0, 4.442, 1.963], [-1.923, 1.11, 4.318], [-3.846, -2.221, 4.318], [0.0, 4.442, 4.318], [0.0, 2.221, 5.104], [-1.923, -1.11, 5.104], [-3.846, 2.221, 5.104], [-1.962, 5.515, 7.445], [-3.82, 2.19, 7.448], [-5.778, -1.111, 7.454], [-5.777, 3.32, 8.133], [-3.887, -0.034, 8.373], [-1.895, 3.295, 8.39], [-1.577, 5.697, 10.18], [-4.205, 2.382, 10.19], [-4.06, -0.278, 10.79], [-1.736, 3.062, 10.832], [-0.034, 1.209, 11.06], [-2.707, 1.199, 12.672], [-3.116, 4.554, 12.674], [-5.769, -0.156, 12.902], [-5.783, 2.804, 13.02], [-1.99, 2.955, 15.253], [-2.0, -0.437, 15.332], [-4.873, -2.007, 15.386], [-4.77, 1.289, 15.426], [-3.862, 2.981, 17.82], [-0.991, 1.294, 17.798], [-3.871, -0.405, 17.834], [-1.0, 4.62, 17.824], [-5.806, -0.387, 20.293], [-2.923, 4.623, 20.335], [-5.801, 3.008, 20.336], [-2.86, 1.242, 20.22]]}, "structure_relaxed_in_r2scan": {"lattice_angstrom": [[0.0, 6.662, 0.0], [-5.77, -3.331, 0.0], [-1.609, -0.73, 38.101]], "species": ["Zr", "In", "Zr", "Zr", "Si", "Si", "Zr", "Zr", "Zr", "Si", "Si", "Si", "Si", "Zr", "Si", "Si", "Si", "Si", "Si", "Si", "Si", "Si", "Si", "Si", "Si", "Si", "Si", "Si", "Si", "Si", "Si", "Si", "Si", "Si", "Si", "Si", "Si", "Si", "Si", "Si", "Si", "Si", "Si", "Si", "Si", "Si", "Si", "Si", "Si", "Si", "Zr", "Zr", "Si", "Si", "Si", "Zr", "Zr", "Zr", "In", "In", "Zr", "Zr", "Zr", "Zr", "Zr", "In", "Zr", "Zr", "Zr", "In", "Zr"], "cartesian_positions_angstrom": [[-3.17, 1.88, -15.459], [-0.644, 3.53, -15.34], [-0.33, 0.054, -15.198], [-3.425, -1.465, -14.866], [-4.627, 0.673, -13.553], [-2.263, 0.533, -13.358], [-0.221, 1.874, -12.564], [-0.955, 5.16, -12.417], [-3.497, 2.84, -12.402], [-3.456, -1.158, -11.921], [-4.734, 0.628, -10.946], [-5.361, 3.33, -10.582], [-1.424, 3.333, -10.554], [-2.127, 0.722, -10.317], [-3.956, 0.009, -8.338], [-1.926, 3.328, -8.264], [-0.006, -0.02, -8.274], [-3.866, -2.206, -7.489], [-1.985, 1.093, -7.453], [-0.023, 4.435, -7.429], [-1.923, 1.11, -5.104], [-3.846, -2.221, -5.104], [0.0, 4.442, -5.104], [0.0, 2.221, -4.318], [-1.923, -1.11, -4.318], [-3.846, 2.221, -4.318], [0.0, 2.221, -1.963], [-1.923, -1.11, -1.963], [-3.846, 2.221, -1.963], [-3.846, 0.0, -1.178], [0.0, 6.662, -1.178], [-1.923, 3.331, -1.178], [-3.846, 0.0, 1.178], [0.0, 6.662, 1.178], [-1.923, 3.331, 1.178], [-1.923, 1.11, 1.963], [-3.846, -2.221, 1.963], [0.0, 4.442, 1.963], [-1.923, 1.11, 4.318], [-3.846, -2.221, 4.318], [0.0, 4.442, 4.318], [0.0, 2.221, 5.104], [-1.923, -1.11, 5.104], [-3.846, 2.221, 5.104], [-1.959, 5.547, 7.442], [-3.807, 2.219, 7.438], [-5.778, -1.105, 7.453], [-5.761, 3.312, 8.127], [-3.905, -0.013, 8.418], [-1.862, 3.334, 8.426], [-1.564, 5.736, 10.208], [-4.184, 2.4, 10.184], [-4.035, -0.268, 10.816], [-1.7, 3.068, 10.832], [0.021, 1.208, 11.081], [-2.671, 1.206, 12.675], [-3.106, 4.546, 12.702], [-5.766, -0.123, 12.877], [-5.797, 2.837, 13.035], [-1.987, 2.942, 15.286], [-2.055, -0.421, 15.35], [-4.874, -2.002, 15.388], [-4.797, 1.258, 15.447], [-3.89, 2.915, 17.845], [-1.019, 1.219, 17.808], [-3.908, -0.438, 17.876], [-1.04, 4.565, 17.864], [-5.843, -0.429, 20.327], [-2.971, 4.608, 20.397], [-5.807, 2.96, 20.389], [-2.855, 1.196, 20.267]]}}, {"contact_face": "(100)", "contact_strains_percent": [5.5, 1.5], "area_angstrom2": 64.1, "formula": "In9Si72Zr33", "electron_barrier_eV": 0.25, "hole_barrier_eV": 0.87, "interface_energy_J_per_m2": -0.19, "depth_of_the_deepest_atom_whose_bonding_differs_from_the_bulks_angstrom": 3.9, "k_mesh": [4, 4, 1], "largest_force_eV_per_angstrom": 0.066, "relaxation_settled": true, "thickest_mixed_layer_angstrom": 3.2, "contact_atoms": 42, "contact_atoms_over_3.6_angstrom_from_the_semiconductors": 18, "structure_from_the_learned_potential": {"lattice_angstrom": [[0.0, 6.662, 0.0], [-9.616, -3.331, 0.0], [-2.273, 1.059, 36.349]], "species": ["Zr", "In", "In", "In", "Zr", "Zr", "Si", "Si", "Zr", "Zr", "Si", "Zr", "Zr", "Si", "Zr", "Si", "Si", "Si", "Si", "Si", "Si", "Si", "Si", "Si", "Si", "Si", "Si", "Si", "Si", "Si", "Si", "Si", "Si", "Si", "Si", "Si", "Si", "Si", "Si", "Si", "Si", "Si", "Si", "Si", "Si", "Si", "Si", "Si", "Si", "Si", "Si", "Si", "Si", "Si", "Si", "Si", "Si", "Si", "Si", "Si", "Si", "Si", "Si", "Si", "Si", "Si", "Si", "Si", "Si", "Si", "Si", "Si", "Si", "Si", "Zr", "Si", "Si", "Zr", "Si", "Si", "Si", "Si", "Si", "Zr", "Zr", "Si", "Zr", "Zr", "Zr", "Si", "Zr", "Zr", "In", "Zr", "In", "In", "Zr", "Zr", "Zr", "Zr", "Zr", "Zr", "Zr", "Zr", "Zr", "In", "In", "In", "Zr", "Zr", "Zr", "Zr", "Zr", "Zr"], "cartesian_positions_angstrom": [[-0.721, 3.259, -12.76], [-7.285, -0.185, -12.723], [-3.93, 3.219, -12.724], [-0.505, 6.388, -12.642], [-4.156, -0.196, -12.659], [-6.965, 2.936, -12.424], [-2.277, 1.297, -11.441], [-5.329, 4.494, -10.706], [-8.362, -1.815, -10.292], [-8.889, 1.48, -10.313], [-1.214, 2.945, -10.176], [-5.967, 0.37, -10.078], [-2.741, 5.378, -10.152], [-6.673, 2.89, -9.43], [-3.956, 2.366, -9.414], [-0.218, 0.025, -8.402], [-7.771, -0.099, -8.174], [-3.978, -0.108, -8.066], [-1.867, 3.394, -7.98], [-7.803, -2.403, -7.534], [-5.831, 1.13, -7.446], [-3.999, 4.282, -7.464], [-9.545, 1.206, -7.411], [-2.06, 1.091, -7.419], [-7.693, -2.221, -5.104], [-3.846, 4.442, -5.104], [-5.77, 1.11, -5.104], [0.0, 4.442, -5.104], [-1.923, 1.11, -5.104], [-5.77, -1.11, -4.318], [-1.923, 5.552, -4.318], [-3.846, 2.221, -4.318], [-7.693, 2.221, -4.318], [0.0, 2.221, -4.318], [-5.77, -1.11, -1.963], [-1.923, 5.552, -1.963], [-3.846, 2.221, -1.963], [-7.693, 2.221, -1.963], [0.0, 2.221, -1.963], [-3.846, 0.0, -1.178], [0.0, 6.662, -1.178], [-1.923, 3.331, -1.178], [-5.77, 3.331, -1.178], [-7.693, 0.0, -1.178], [-3.846, 0.0, 1.178], [0.0, 6.662, 1.178], [-1.923, 3.331, 1.178], [-5.77, 3.331, 1.178], [-7.693, 0.0, 1.178], [-1.923, 1.11, 1.963], [-7.693, -2.221, 1.963], [0.0, 4.442, 1.963], [-3.846, 4.442, 1.963], [-5.77, 1.11, 1.963], [-1.923, 1.11, 4.318], [-7.693, -2.221, 4.318], [0.0, 4.442, 4.318], [-3.846, 4.442, 4.318], [-5.77, 1.11, 4.318], [0.0, 2.221, 5.104], [-5.77, -1.11, 5.104], [-7.693, 2.221, 5.104], [-1.923, 5.552, 5.104], [-3.846, 2.221, 5.104], [-7.686, 2.248, 7.407], [-9.627, -1.095, 7.413], [-3.858, 2.242, 7.466], [-1.922, 5.571, 7.489], [-5.741, -1.099, 7.546], [-7.727, 0.032, 8.2], [-9.545, -3.257, 8.276], [-5.799, 3.281, 8.317], [-1.918, 3.216, 8.328], [-3.814, 0.058, 8.337], [-1.25, 5.122, 10.2], [-8.121, 0.911, 10.361], [-6.188, 2.403, 10.511], [-6.642, -1.57, 10.522], [-9.372, -2.489, 10.603], [-3.508, 0.261, 10.687], [-3.931, 4.29, 10.71], [-2.064, 2.4, 10.755], [-6.614, 0.561, 12.224], [-9.459, -0.267, 12.382], [-8.024, 2.861, 12.538], [-2.326, 4.18, 12.542], [-4.436, 2.263, 12.58], [-1.511, 0.148, 12.69], [-4.553, -0.97, 13.004], [-7.22, -1.411, 13.32], [-6.434, 0.702, 14.962], [-9.279, -2.191, 15.044], [-9.473, 1.177, 15.085], [-2.884, 4.057, 15.11], [-3.148, 0.822, 15.148], [-6.034, 3.881, 15.168], [-1.413, 2.572, 17.273], [-7.828, 2.552, 17.274], [-4.635, -0.882, 17.273], [-4.624, 2.416, 17.33], [-1.444, 5.945, 17.277], [-7.812, -0.798, 17.288], [-3.029, 4.187, 19.439], [-9.429, -2.436, 19.371], [-6.24, 0.832, 19.434], [-3.033, 0.875, 19.426], [-9.447, 0.894, 19.378], [-6.2, 4.142, 19.441], [-1.37, 2.522, 21.532], [-7.861, 2.493, 21.544], [-4.649, -0.746, 21.54], [-4.596, 2.498, 21.672], [-1.401, 5.913, 21.491], [-7.887, -0.855, 21.487]]}, "structure_relaxed_in_r2scan": {"lattice_angstrom": [[0.0, 6.662, 0.0], [-9.616, -3.331, 0.0], [-2.2, 1.105, 36.384]], "species": ["Zr", "In", "In", "In", "Zr", "Zr", "Si", "Si", "Zr", "Zr", "Si", "Zr", "Zr", "Si", "Zr", "Si", "Si", "Si", "Si", "Si", "Si", "Si", "Si", "Si", "Si", "Si", "Si", "Si", "Si", "Si", "Si", "Si", "Si", "Si", "Si", "Si", "Si", "Si", "Si", "Si", "Si", "Si", "Si", "Si", "Si", "Si", "Si", "Si", "Si", "Si", "Si", "Si", "Si", "Si", "Si", "Si", "Si", "Si", "Si", "Si", "Si", "Si", "Si", "Si", "Si", "Si", "Si", "Si", "Si", "Si", "Si", "Si", "Si", "Si", "Zr", "Si", "Si", "Zr", "Si", "Si", "Si", "Si", "Si", "Zr", "Zr", "Si", "Zr", "Zr", "Zr", "Si", "Zr", "Zr", "In", "Zr", "In", "In", "Zr", "Zr", "Zr", "Zr", "Zr", "Zr", "Zr", "Zr", "Zr", "In", "In", "In", "Zr", "Zr", "Zr", "Zr", "Zr", "Zr"], "cartesian_positions_angstrom": [[-0.769, 3.287, -12.752], [-7.316, -0.213, -12.721], [-4.044, 3.187, -12.687], [-0.597, 6.398, -12.618], [-4.205, -0.317, -12.748], [-7.078, 2.909, -12.369], [-2.403, 1.302, -11.53], [-5.385, 4.504, -10.617], [-8.317, -1.822, -10.271], [-8.937, 1.447, -10.332], [-1.265, 2.881, -10.194], [-5.926, 0.425, -10.146], [-2.692, 5.39, -10.246], [-6.722, 2.868, -9.385], [-3.933, 2.384, -9.377], [-0.246, -0.01, -8.447], [-7.739, -0.084, -8.207], [-3.991, -0.106, -8.112], [-1.859, 3.406, -7.971], [-7.848, -2.409, -7.537], [-5.842, 1.17, -7.461], [-3.975, 4.313, -7.45], [-9.528, 1.196, -7.407], [-2.059, 1.065, -7.423], [-7.693, -2.221, -5.104], [-3.846, 4.442, -5.104], [-5.77, 1.11, -5.104], [0.0, 4.442, -5.104], [-1.923, 1.11, -5.104], [-5.77, -1.11, -4.318], [-1.923, 5.552, -4.318], [-3.846, 2.221, -4.318], [-7.693, 2.221, -4.318], [0.0, 2.221, -4.318], [-5.77, -1.11, -1.963], [-1.923, 5.552, -1.963], [-3.846, 2.221, -1.963], [-7.693, 2.221, -1.963], [0.0, 2.221, -1.963], [-3.846, 0.0, -1.178], [0.0, 6.662, -1.178], [-1.923, 3.331, -1.178], [-5.77, 3.331, -1.178], [-7.693, 0.0, -1.178], [-3.846, 0.0, 1.178], [0.0, 6.662, 1.178], [-1.923, 3.331, 1.178], [-5.77, 3.331, 1.178], [-7.693, 0.0, 1.178], [-1.923, 1.11, 1.963], [-7.693, -2.221, 1.963], [0.0, 4.442, 1.963], [-3.846, 4.442, 1.963], [-5.77, 1.11, 1.963], [-1.923, 1.11, 4.318], [-7.693, -2.221, 4.318], [0.0, 4.442, 4.318], [-3.846, 4.442, 4.318], [-5.77, 1.11, 4.318], [0.0, 2.221, 5.104], [-5.77, -1.11, 5.104], [-7.693, 2.221, 5.104], [-1.923, 5.552, 5.104], [-3.846, 2.221, 5.104], [-7.668, 2.202, 7.396], [-9.624, -1.157, 7.419], [-3.85, 2.19, 7.478], [-1.893, 5.518, 7.472], [-5.73, -1.13, 7.544], [-7.743, -0.001, 8.209], [-9.498, -3.322, 8.319], [-5.787, 3.246, 8.313], [-1.923, 3.198, 8.311], [-3.785, -0.009, 8.391], [-1.323, 5.171, 10.189], [-8.232, 1.005, 10.339], [-6.221, 2.484, 10.522], [-6.714, -1.474, 10.504], [-9.395, -2.45, 10.634], [-3.491, 0.284, 10.728], [-4.015, 4.299, 10.68], [-1.995, 2.41, 10.739], [-6.636, 0.615, 12.198], [-9.472, -0.222, 12.4], [-7.993, 2.927, 12.615], [-2.381, 4.179, 12.524], [-4.332, 2.204, 12.478], [-1.458, 0.048, 12.75], [-4.59, -0.952, 12.996], [-7.265, -1.333, 13.371], [-6.401, 0.755, 14.934], [-9.292, -2.119, 15.076], [-9.498, 1.241, 15.071], [-2.916, 4.111, 15.115], [-3.127, 0.868, 15.14], [-6.026, 3.902, 15.14], [-1.443, 2.646, 17.302], [-7.833, 2.586, 17.274], [-4.622, -0.878, 17.269], [-4.659, 2.406, 17.35], [-1.444, 6.011, 17.296], [-7.765, -0.736, 17.312], [-3.006, 4.213, 19.482], [-9.416, -2.376, 19.324], [-6.26, 0.866, 19.491], [-3.037, 0.91, 19.46], [-9.448, 0.926, 19.405], [-6.196, 4.166, 19.449], [-1.358, 2.549, 21.592], [-7.868, 2.514, 21.553], [-4.649, -0.729, 21.568], [-4.595, 2.551, 21.704], [-1.385, 5.985, 21.536], [-7.906, -0.901, 21.504]]}}], "notes_on_the_results": {"notes": ["at electron barriers under 0.11 eV the Fermi level is inside r²SCAN's own conduction band, whose electrons may hold the barrier up", "in all of its cells the two crystals have mixed, so the interface isn't abrupt: the barrier there is that of the mixed layer found, and not of the contact's own crystal and face, and the interface energy includes the heat of that reaction, as far as this thin cell and short search let it go", "the search could add or remove atoms at the chemical potentials given, as if from a reservoir, and the interface energy includes what that gained; had the two crystals been their only source, with pure elements left over, the same cells would give −0.29 J/m², or less if those elements reacted in turn"]}, "run_times": ["structure search with the learned potential PET-MAD, 2 runs (71 to 114 atoms): 483 to 650 s each on 16 vCPUs (AMD EPYC).", "r²SCAN relaxation in our DFT code, 2 runs (71 to 114 atoms): 35 to 108 s each on 16 vCPUs (AMD EPYC).", "r²SCAN single point in our DFT code (71 atoms): 203 s on 16 vCPUs (AMD EPYC).", "r²SCAN single point in our DFT code (114 atoms): 95 s on 16 vCPUs (AMD EPYC)."]}